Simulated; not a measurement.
{"formula": "Li3NpV2S6", "space_group": "C2/m", "property": "electric field gradients and quadrupole couplings", "method": {"name": "r²SCAN", "program": "dft", "known_error": "In our tests on 74 crystals, none a known magnet or with a U, 83 quadrupole couplings lay typically 10% from the measured ones, but small ones can be far off, and in four salts with nearly degenerate d orbitals Fe's Mössbauer splittings were mostly 1.6 to 3 times too large."}, "notes": ["The gradients are for atoms at rest. Vzz is the tensor's principal value of largest size. A coupling is the size of eQVzz/h, for the isotope's tabulated quadrupole moment Q (Stone, IAEA, INDC(NDS)-0833, 2021). A site's number counts its element's sites in the structure's order.", "Spin–orbit coupling is left out, which can move the gradients at and beside Np. In our tests it moved some heavy elements' by next to nothing, and Bi's in Bi₂Se₃ by over half.", "The gradients are those of the magnetic state, whose order, uneven filling of the orbitals or slight distortion can give a site a gradient or an asymmetry that the structure's symmetry forbids. Where it makes a site's atoms differ, the largest is given. An NQR line leaves out the hyperfine field of that order, which would split it.", "The remaining notes are on the crystal's structure and ground state.", "A partly filled 5f shell has several states in r²SCAN, and a calculation can end in one that is up to 0.1 eV per atom above the lowest, with another gap and another ranking of the magnetic orders.", "The ground state's moments on neptunium are the spins alone, without the orbital moments that spin–orbit coupling brings. The real moments on neptunium, and their order, may be quite different, or they may vanish.", "r²SCAN puts the filled 5f levels of neptunium too high and the empty ones too low, so the real gap may be much wider than r²SCAN's.", "r²SCAN can choose the wrong magnetic order, or give one to a crystal that really has none."], "caution": "Some of these results are doubtful; see the notes after them.", "structure": {"cell": {"a": 6.352, "b": 10.822, "c": 6.495, "beta": 108.91}, "sites": [["Li", "2a", 0, 0, 0], ["Li", "4g", 0, 0.3277, 0], ["Np", "2d", 0, 0.5, 0.5], ["V", "4h", 0, 0.1573, 0.5], ["S", "4i", 0.2287, 0, 0.7449], ["S", "8j", 0.2459, 0.1779, 0.2652]], "relaxed_in": "r²SCAN", "starting_structure": "a calculated one from the Alexandria database"}, "values": {"sites": {"Li1": {"Vzz_1e21_V_per_m2": -0.064, "asymmetry": 0.21, "isotope": "7Li", "quadrupole_coupling_size_MHz": 0.062, "highest_NQR_line_MHz": 0.031}, "Li2": {"Vzz_1e21_V_per_m2": 0.032, "asymmetry": 0.85, "isotope": "7Li", "quadrupole_coupling_size_MHz": 0.031, "highest_NQR_line_MHz": 0.017}, "Np": {"Vzz_1e21_V_per_m2": null}, "V": {"Vzz_1e21_V_per_m2": -4.41, "asymmetry": 0.56, "Vzz_axis": "towards a neighbouring S", "isotope": "51V", "quadrupole_coupling_size_MHz": 5.54, "highest_NQR_line_MHz": 1.15}, "S1": {"Vzz_1e21_V_per_m2": -3.76, "asymmetry": 0.31, "isotope": "33S", "quadrupole_coupling_size_MHz": 6.3, "highest_NQR_line_MHz": 3.2}, "S2": {"Vzz_1e21_V_per_m2": -3.52, "asymmetry": 0.48, "isotope": "33S", "quadrupole_coupling_size_MHz": 5.91, "highest_NQR_line_MHz": 3.07}}}, "ground_state": {"method": "r²SCAN", "program": "dft", "energy_above_hull_meV_per_atom": 1, "magnetic_order": "antiferromagnetic"}, "notes_on_the_results": {"notes": ["In 10²¹ V/m², Vzz comes out as +9.95 (asymmetry 0.60) at Np. That isn't given as a value, since the f shell may be partly filled, and this calculation can't be relied on for which of its orbitals are filled.", "By Löwdin's projections, V's d orbitals hold 3.65 electrons, and dxy + dx²−y² − (dxz + dyz)/2 − dz² is −0.30, with z along the axis of Vzz. These counts move charge from anions to cations, so they compare only between sites with like neighbours, and to about 0.03 electron. A positive imbalance makes Vzz more positive, but uneven p orbitals, which aren't counted, often outweigh it.", "Where the asymmetry is near 1, Vzz's sign and axis say little."]}, "run_times": {"this_property": ["r²SCAN single point with electric field gradients (24 atoms, 96 k-points, spin-polarised): 54 s on 16 vCPUs (Intel Xeon).", "r²SCAN single point (24 atoms, 96 k-points, spin-polarised): 30 s on 16 vCPUs (AMD EPYC).", "Together these used 22 vCPU-minutes."]}}